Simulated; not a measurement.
{"film": "amorphous In–Ga–Zn oxide (In:Ga:Zn = 2:1:1)", "defect": "one added H", "method": "Plane-wave PAW DFT in VASP 6.6.1, with the potentials In_d, Ga_d_GW, Zn, O and H, at 450 eV, in a periodic amorphous cell of about 72 metal atoms, made self-consistent at the one k-point (¼, ¼, ¼). Each run begins with a rough one in PBEsol, which in a charged cell gives a BRMIX warning, as it starts from neutral atoms. Every run is a single point at a structure that r²SCAN relaxed in our DFT code, in a cell that a learned potential had quenched. A defect's structure is a minimum from a search about one site. It needn't be the lowest there, nor its charge the stable one. The cell has one defect for about 100 O, and a uniform background cancels any charge. Its O are matched to the perfect film's by the least movement, which also names any vacant site, and a distance from the defect is from the nearest of that site and its H. The O K edge is the absorption of X-rays by one O's 1s electron, in the dipole approximation, as the mean of three polarisations. The cell is made self-consistent, without spin, with a whole 1s electron or half of one taken from that O and from the cell, in the meta-GGA r²SCAN or LAK. With that density held, the empty levels are found at four special k-points. A line's energy is its level, plus the cost in total energy of the whole hole in the same functional, plus one constant for each method, which puts crystalline ZnO's highest peak at 537.6 eV, the median of seven published spectra, which span 1.1 eV. Lines are Gaussians, 1 eV wide at half height, and there are no vibrations or excitations of a second electron. Everything is for 528 to 548 eV. The edge is where the cross-section first reaches 0.25 Mb, the mean energy is weighted by it, and a peak is a maximum that stands out by 3% of the highest. An initial-state shift is the depth of r²SCAN's 1s level with no hole, less the mean in the perfect cell. For that, the levels of the half of the atoms that lie furthest from the defect are aligned with the perfect cell's. The O is the hydroxyl's, or at a vacancy the one within 4 Å whose level the vacancy changes most, up or down. It's compared with the O at the same site of the perfect film. A film's spectrum would be the mean over all its O. The initial-state shifts aren't corrected for the charged defect's periodic images or background. In, Ga and Zn count as bonded to O within 2.65, 2.35 and 2.5 Å, and to H within 2.45, 2.2 and 2.25, and H to O within 1.3.", "film's_making": "The film is modelled by 8 cubic, periodic and stoichiometric cells of 171 atoms, with no surface and no hydrogen of their own. A learned potential cooled each from a melt, at 10 K/ps from 1,900 to 700 K, at no pressure. r²SCAN relaxed the cells to zero pressure, though a cube keeps a shear stress of about 1 GPa, and aged them: it put a vacancy (neutral, and +2) or a proton at each O, or a hydride beside each metal atom, relaxed, undid that and relaxed again, and kept any form that was over 0.04 eV lower with no O–O or metal–metal bond. A wider search can still find lower ones. A sputtered or ALD film isn't made so, and its structure may differ.", "known_errors": "At three sites in r²SCAN with a whole hole, a 3×3×3 mesh in place of the four k-points changed the cross-section by 1% on average, and moved the edge and peaks by at most 0.1 eV, though a faint peak can come or go. No larger cell was tried, and no second code has repeated a spectrum.", "lab_check": "Six measured peaks of crystalline β-Ga₂O₃, In₂O₃ and Mg(OH)₂ were compared with our nearest ones. On the scale that we had fixed beforehand, from the highest peaks of ZnO and MgO, r²SCAN's with a whole hole were 1.0 eV off on average, or 30% of the peaks' spacing, which misses our bar of 15%. That matched different peaks of MgO, so after seeing the spectra we set the scale here on ZnO alone. On it the miss is 0.5 eV (15%) with a whole hole in either functional, which is no fresh test. Half a hole does as well on the oxides, but gives no separate first peak in the hydroxide. The heights weren't checked, and we found no measured spectrum of a film like these or of a defect.", "series": "O K edges: added H atoms in amorphous In–Ga–Zn oxide (In:Ga:Zn = 2:1:1)", "cell": {"name": "cell 7, site 149, from a later search", "atoms_with_no_defect": "In36 Ga18 Zn18 O99", "side_Å": 13.11, "film's_density_g/cm³": 6.1}, "charge": "+1", "hydrogen_is": "a hydroxyl", "atoms_within_4_Å_of_the_defect_or_described_below,_by_their_numbers_in_this_cell,_xyz_in_Å": "H 171: 0.00 0.00 0.00; O 78: 0.19 0.87 -0.42; O 149: -0.08 -1.77 1.05; O 120: -1.71 0.15 1.90; Zn 56: -0.30 1.04 -2.35; O 108: 0.74 -2.05 -1.51; In 29: 2.40 1.22 -0.12; O 76: 2.14 0.15 1.72; In 2: -0.96 2.84 0.29; In 32: -2.89 -0.77 0.46; In 21: 1.98 -1.93 1.27; In 33: 0.66 1.02 2.95; O 102: 0.70 2.77 1.64; Zn 67: -1.07 -1.60 2.69; O 138: -1.24 -0.51 -3.14; O 163: -1.24 2.68 -1.77; In 28: -0.33 -3.42 -0.30; O 82: 2.98 -0.07 -1.75; O 92: -2.41 -2.74 -0.13; Ga 43: -0.28 -2.07 -3.06; O 142: 2.28 2.56 -1.70", "about_this_form": ["The film doesn't go back once this defect is undone, so its changes include a lasting rearrangement."], "O": "atom 78", "is": "a hydroxyl's O", "neighbours_(and_how_many_O_each_metal_has)": "Zn at 2.00 Å (4 O), In at 2.26 Å (5 O), In at 2.40 Å (5 O); H at 0.983 Å", "from_the_defect_Å": 0.98, "in_the_perfect_film": "Zn at 2.06 Å (4 O), In at 2.16 Å (5 O), In at 2.20 Å (6 O), In at 2.22 Å (6 O)", "moved_from_there_Å": 0.36, "initial-state_shift_in_r²SCAN_eV": 0.69, "of_which_the_change_from_the_perfect_film_eV": 0.81, "absorption_in_the_perfect_film": {"cross-section_in_Mb_at_every_0.5_eV_from_528_eV": {"r²SCAN, whole hole": "0.00 0.00 0.00 0.00 0.02 0.05 0.14 0.31 0.50 0.63 0.76 0.87 0.84 0.71 0.75 0.91 0.86 0.78 0.73 0.64 0.57 0.61 0.66 0.62 0.57 0.53 0.50 0.47 0.46 0.42 0.38 0.37 0.35 0.32 0.29 0.28 0.27 0.25 0.27 0.30 0.31", "r²SCAN, half a hole": "0.00 0.00 0.00 0.01 0.05 0.12 0.23 0.36 0.47 0.59 0.75 0.87 0.82 0.74 0.89 1.05 1.03 0.96 0.89 0.75 0.70 0.80 0.84 0.79 0.74 0.68 0.63 0.60 0.57 0.52 0.49 0.47 0.42 0.38 0.35 0.33 0.31 0.31 0.33 0.33 0.35", "LAK, whole hole": "0.00 0.00 0.00 0.00 0.02 0.06 0.16 0.33 0.50 0.62 0.74 0.86 0.84 0.73 0.81 0.91 0.81 0.72 0.66 0.60 0.54 0.59 0.62 0.58 0.55 0.52 0.49 0.46 0.45 0.40 0.37 0.36 0.35 0.31 0.29 0.27 0.26 0.25 0.27 0.30 0.30"}, "peaks_in_eV_(and_Mb)": {"r²SCAN, whole hole": "533.7 (0.88), 535.6 (0.92), 539.0 (0.66)", "r²SCAN, half a hole": "533.6 (0.87), 535.6 (1.06), 538.9 (0.84)", "LAK, whole hole": "533.7 (0.87), 535.4 (0.91), 538.9 (0.62)"}, "edge_eV": {"r²SCAN, whole hole": 531.34, "r²SCAN, half a hole": 531.07, "LAK, whole hole": 531.29}, "mean_energy_eV": {"r²SCAN, whole hole": 538.15, "r²SCAN, half a hole": 538.34, "LAK, whole hole": 538.11}}, "absorption_with_the_defect": {"cross-section_in_Mb_at_every_0.5_eV_from_528_eV": {"r²SCAN, whole hole": "0.00 0.00 0.00 0.00 0.00 0.00 0.00 0.00 0.02 0.07 0.19 0.38 0.52 0.59 0.62 0.70 0.92 1.26 1.45 1.31 1.06 0.96 0.82 0.73 0.75 0.70 0.60 0.52 0.49 0.47 0.44 0.42 0.43 0.44 0.40 0.40 0.43 0.38 0.29 0.26 0.26", "r²SCAN, half a hole": "0.00 0.00 0.00 0.00 0.00 0.00 0.01 0.02 0.06 0.13 0.24 0.37 0.47 0.50 0.51 0.56 0.71 0.84 0.87 0.87 1.00 1.14 1.17 1.22 1.22 1.11 0.92 0.77 0.69 0.63 0.58 0.57 0.57 0.52 0.50 0.54 0.52 0.42 0.35 0.34 0.31", "LAK, whole hole": "0.00 0.00 0.00 0.00 0.00 0.00 0.00 0.00 0.02 0.07 0.19 0.37 0.52 0.60 0.63 0.73 0.96 1.30 1.49 1.31 1.01 0.88 0.76 0.67 0.68 0.68 0.60 0.52 0.48 0.47 0.45 0.42 0.41 0.42 0.40 0.39 0.42 0.39 0.30 0.26 0.25"}, "peaks_in_eV_(and_Mb)": {"r²SCAN, whole hole": "537.0 (1.45)", "r²SCAN, half a hole": "539.8 (1.23), 545.6 (0.54)", "LAK, whole hole": "537.0 (1.49)"}, "edge_eV": {"r²SCAN, whole hole": 533.16, "r²SCAN, half a hole": 533.03, "LAK, whole hole": 533.17}, "mean_energy_eV": {"r²SCAN, whole hole": 539.33, "r²SCAN, half a hole": 539.96, "LAK, whole hole": 539.29}}, "change_from_the_perfect_film_eV": {"edge": {"r²SCAN, whole hole": 1.82, "r²SCAN, half a hole": 1.96, "LAK, whole hole": 1.88}, "mean energy": {"r²SCAN, whole hole": 1.18, "r²SCAN, half a hole": 1.62, "LAK, whole hole": 1.18}}, "run_times": ["r²SCAN ground state, with core levels and field gradients, in VASP, 2 runs (171 to 172 atoms): 566 to 644 s each on 16 vCPUs (AMD EPYC, Intel Xeon).", "r²SCAN single point with a core hole, and its absorption at that density, in VASP, 2 runs (171 to 172 atoms): 1,979 to 3,302 s each on 16 vCPUs (AMD EPYC, Intel Xeon).", "r²SCAN single point with half a core hole, and its absorption at that density, in VASP, 2 runs (171 to 172 atoms): 2,135 to 2,920 s each on 16 vCPUs (AMD EPYC, Intel Xeon).", "LAK single point with a core hole, and its absorption at that density, in VASP, 2 runs (171 to 172 atoms): 2,274 to 2,334 s each on 16 vCPUs (Intel Xeon).", "LAK ground state, with core levels and field gradients, in VASP, 2 runs (171 to 172 atoms): 787 to 830 s each on 16 vCPUs (AMD EPYC, Intel Xeon)."]}